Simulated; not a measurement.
{"formula": "PuICl", "space_group": "P3m1", "property": "band gap", "method": {"name": "HSE06, without phonons or spin–orbit coupling", "program": "dft", "known_error": "We have no test on such magnets, and in our tests on four magnetic dioxides of actinides HSE06 missed the measured gap by 0.3 eV on average."}, "notes": ["The least direct gap is taken within one spin.", "HSE06 with spin–orbit coupling isn't set up here for magnets.", "Spin–orbit coupling, which is left out, splits a partly filled f shell, and may change this gap markedly.", "The remaining notes are on the crystal's structure and ground state.", "A partly filled 5f shell has several states in r²SCAN, and a calculation can end in one that is up to 0.1 eV per atom above the lowest, with another gap and another ranking of the magnetic orders. In our tests, r²SCAN's volumes for metals with moments on plutonium ran from 6% too small to 10% too large. In our tests, r²SCAN put plutonium's dihalides, Pu₂Cl₅ and Pu₂Br₅ 50 to 150 meV per atom below mixtures of the metal and the trihalide. That is doubtful, since a study of the phase diagram of Pu and PuCl₃ found no lower chloride (Los Alamos report LADC-5728).", "The ground state's moments on plutonium are the spins alone, without the orbital moments that spin–orbit coupling brings. The real moments on plutonium, and their order, may be quite different, and in many such metals they vanish.", "DFT can miss strong correlation in the 5f bands of plutonium, so the real states at the Fermi level may be quite different.", "Without a U, r²SCAN+rVV10 can turn an insulating oxide or halide with moments into a metal.", "r²SCAN+rVV10 can give a metal moments that are too large, or that the real one lacks, and can choose the wrong order."], "caution": "Some of these results are doubtful; see the notes after them.", "values": {"band_gap_eV": 0.52, "gap_type": "indirect", "valence_top_at": "Γ", "conduction_bottom_at": "M", "least_direct_gap_eV": 0.64, "least_direct_gap_at": "M", "band_gap_with_spin_orbit_eV": null}, "structure": {"cell": {"a": 4.114, "c": 6.712}, "sites": [["Pu", "1a", 0, 0, 0], ["I", "1b", "1/3", "2/3", 0.3081], ["Cl", "1c", "2/3", "1/3", 0.7699]], "relaxed_in": "r²SCAN+rVV10", "starting_structure": "a calculated one from the Alexandria database"}, "ground_state": {"method": "r²SCAN+rVV10", "program": "dft", "energy_above_hull_meV_per_atom": 86, "band_gap_eV": 0.0, "band_gap_with_spin_orbit_eV": 0.0, "magnetic_order": "ferromagnetic", "kind_of_order_is_decided_in_this_method": false}, "notes_on_the_results": {"notes": ["Both edges belong to the majority spin.", "HSE06's state is the lower of two that were found with the d or f orbitals filled differently, by 99 meV per atom.", "The structure was relaxed as a metal's, since r²SCAN+rVV10 leaves it no gap.", "The remaining notes are on the crystal's structure and ground state.", "The magnetic order is undecided, since the lowest states are too close to rank with confidence."]}, "run_times": {"this_property": ["HSE06 single point with band energies, 3 runs (3 atoms, 196 k-points, bands at 10 k-points, spin-polarised): 5.0 to 8.9 min each on 16 vCPUs (Intel Xeon), summing to 20 min.", "PBEsol+U single point, 2 runs (3 atoms, 36 k-points, spin-polarised): 4 to 6 s each on 4 vCPUs (Intel Xeon).", "PBEsol+U search for the lowest filling of the orbitals (3 atoms, 36 k-points, spin-polarised, light settings): 30 s on 4 vCPUs (Intel Xeon).", "Together these used 5.3 vCPU-hours."]}}